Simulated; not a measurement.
{"material": "β-Al₀.₂₅Ga₁.₇₅O₃/β-Ga₂O₃ on β-Al₀.₂₅Ga₁.₇₅O₃(−201)", "family": "junctions of β-Ga₂O₃'s alloys", "design": {"substrate": "beta-Al0.25Ga1.75O3", "face": "-201", "first": "beta-Al0.25Ga1.75O3", "second": "beta-Ga2O3"}, "junction": "β-Al₀.₂₅Ga₁.₇₅O₃/β-Ga₂O₃ on β-Al₀.₂₅Ga₁.₇₅O₃(−201)", "structure": "β-gallia", "substrate": "β-Al₀.₂₅Ga₁.₇₅O₃", "face": "(−201)", "method": {"program": "dft", "version": "0.2.0 for most permittivities and relaxations of superlattices", "settings": "PAW at 520 eV. Each layer is relaxed in r²SCAN as a strained bulk crystal. Its band edges are those of a dielectric-dependent hybrid, which is PBE0 with its share of exact exchange set once to the inverse of the layer's electronic permittivity in r²SCAN. r²SCAN adds the shifts from a finer k-mesh and from spin–orbit coupling. The potentials at the atoms of an r²SCAN superlattice line up the two layers, whose middles are held while the interfaces relax, and the barriers are the mean of its two interfaces'."}, "check_against_measurements": {"summary": "The barrier for electrons was compared with 10 measured junctions of β-(Al,Ga)₂O₃ on β-Ga₂O₃ (Bhuiyan et al., 2020, 2021 and 2023; Wakabayashi et al., 2018), each a valence offset from photoemission plus measured gaps, with up to 52% Al, which was rounded to eighths. Its mean error was 0.07 eV in a value and 0.12 eV in a change between two junctions, but nine of the ten come from one laboratory and are uncertain by 0.15 to 0.2 eV, and four are on (100), which isn't offered here since its calculated value depends by up to 0.2 eV on where the alloy's cell is cut. The barrier for holes, on which the type of alignment rests, failed its check, and the face's effect, alloys with In or more Al, other substrates and the gaps are unchecked.", "properties": {"barrier for electrons": {"bar": "met", "least_change_taken_as_resolved": "0.2 eV"}}, "failed": {"barrier for holes": "an error in a change of 0.133 eV, against a bar of 0.06 and 0.125 for predicting no change"}}, "warnings": "An alloy is one small ordered cell, the interfaces are undoped, and the atoms don't vibrate. Whether a layer could be grown, or would relax its strain, separate or take another structure, is untested.", "definitions": "The barrier for electrons is the second layer's conduction edge less the first's, and that for holes is the first's valence edge less the second's. Of the four methods, the last is the result, and the only one that the check against measurements speaks of. The substrate only sets the lattice in the plane. Strain is positive under tension, against a lattice that in an alloy is interpolated linearly between calculated ones.", "barriers_from_the_first_layer_into_the_second_eV": {"r²SCAN": {"electrons": -0.177, "holes": 0.041}, "HSE06": {"electrons": -0.165, "holes": 0.05}, "dielectric-dependent hybrid": {"electrons": -0.192, "holes": 0.004}, "that hybrid with spin–orbit coupling": {"electrons": -0.192, "holes": 0.004}}, "calculated_alignment": "between straddling and staggered, as one barrier is under 0.1 eV", "layers": [{"material": "β-Al₀.₂₅Ga₁.₇₅O₃", "is_an_ordered_model_of_an_alloy": true, "strains_along_the_cell_vectors_in_the_plane_percent": [0.0, 0.0], "principal_strains_in_the_plane_percent": [0.0, 0.0], "strain_along_the_growth_percent": -0.02, "mean_bonds_A": {"Al–O": 1.944, "Ga–O": 1.994, "Ga–O in tetrahedra": 1.844}, "electronic_permittivity_r2scan": 3.66, "share_of_exact_exchange": 0.273, "orbitals_of_the_edges_r2scan": {"valence": {"O 2p": 0.985, "Ga 4p": 0.006, "Ga 3d": 0.006}, "conduction": {"O 2s": 0.314, "O 2p": 0.026, "Al 3s": 0.04, "Ga 4s": 0.607, "Ga 4p": 0.013}}, "gap_eV": {"r²SCAN": 3.2, "HSE06": 4.341, "dielectric-dependent hybrid": 5.305, "that hybrid with spin–orbit coupling": 5.306}, "structure_before_relaxing_A": {"symbols": ["O", "O", "O", "O", "O", "O", "O", "O", "O", "O", "O", "O", "Al", "Ga", "Ga", "Ga", "Ga", "Ga", "Ga", "Ga"], "cell": [[14.667511, 0.0, 0.0], [0.0, 3.023, 0.0], [3.412467, 0.0, 4.671327]], "positions": [[3.277985, 0.0, 1.013678], [10.61174, 1.5115, 1.013678], [12.998115, 0.0, 1.027692], [5.664359, 1.5115, 1.027692], [8.179389, 0.0, 1.237902], [15.513145, 1.5115, 1.237902], [9.900589, 0.0, 3.433425], [2.566833, 1.5115, 3.433425], [5.081864, 0.0, 3.643635], [12.415619, 1.5115, 3.643635], [14.801993, 0.0, 3.657649], [7.468238, 1.5115, 3.657649], [5.007429, 0.0, 0.028028], [12.341184, 1.5115, 0.028028], [13.07255, 0.0, 4.643299], [5.738794, 1.5115, 4.643299], [14.661235, 0.0, 1.798461], [7.327479, 1.5115, 1.798461], [3.418743, 0.0, 2.872866], [10.752499, 1.5115, 2.872866]]}, "structure_after_relaxing_A": {"symbols": ["O", "O", "O", "O", "O", "O", "O", "O", "O", "O", "O", "O", "Al", "Ga", "Ga", "Ga", "Ga", "Ga", "Ga", "Ga"], "cell": [[14.667511, 0.0, 0.0], [0.0, 3.023, 0.0], [3.418365, 0.0, 4.670332]], "positions": [[3.348426, 0.0, 0.992614], [10.602073, 1.5115, 1.027142], [13.016081, 0.0, 1.026206], [5.652694, 1.5115, 0.965812], [8.155614, -0.0, 1.240711], [15.542007, 1.5115, 1.22541], [9.848646, -0.0, 3.478778], [2.58586, 1.5115, 3.43336], [5.116913, 0.0, 3.625175], [12.385878, 1.5115, 3.645268], [14.798627, 0.0, 3.661733], [7.510431, 1.5115, 3.672366], [5.010356, -0.0, 0.008411], [12.346613, 1.5115, 0.019455], [13.047528, -0.0, 4.664963], [5.772477, 1.5115, 4.653606], [14.671639, 0.0, 1.803417], [7.281745, 1.5115, 1.811604], [3.452459, 0.0, 2.855527], [10.712692, 1.5115, 2.891764]]}}, {"material": "β-Ga₂O₃", "is_an_ordered_model_of_an_alloy": false, "strains_along_the_cell_vectors_in_the_plane_percent": [-0.47, -0.53], "principal_strains_in_the_plane_percent": [-0.53, -0.47], "strain_along_the_growth_percent": 0.39, "mean_bonds_A": {"Ga–O": 1.993, "Ga–O in tetrahedra": 1.842}, "electronic_permittivity_r2scan": 3.76, "share_of_exact_exchange": 0.266, "orbitals_of_the_edges_r2scan": {"valence": {"O 2p": 0.986, "Ga 3d": 0.007}, "conduction": {"O 2s": 0.32, "O 2p": 0.009, "Ga 4s": 0.658, "Ga 4p": 0.013}}, "gap_eV": {"r²SCAN": 3.064, "HSE06": 4.227, "dielectric-dependent hybrid": 5.117, "that hybrid with spin–orbit coupling": 5.118}, "structure_before_relaxing_A": {"symbols": ["O", "O", "O", "O", "O", "O", "O", "O", "O", "O", "O", "O", "Ga", "Ga", "Ga", "Ga", "Ga", "Ga", "Ga", "Ga"], "cell": [[14.667511, 0.0, 0.0], [0.0, 3.023, 0.0], [3.436905, 0.0, 4.704784]], "positions": [[3.283288, 0.0, 1.020938], [10.617044, 1.5115, 1.020938], [13.003491, 0.0, 1.035052], [5.669735, 1.5115, 1.035052], [8.185865, 0.0, 1.246768], [15.519621, 1.5115, 1.246768], [9.918551, 0.0, 3.458016], [2.584795, 1.5115, 3.458016], [5.100925, 0.0, 3.669731], [12.434681, 1.5115, 3.669731], [14.821129, 0.0, 3.683846], [7.487373, 1.5115, 3.683846], [5.007575, 0.0, 0.028229], [12.341331, 1.5115, 0.028229], [13.096841, 0.0, 4.676555], [5.763085, 1.5115, 4.676555], [14.670644, 0.0, 1.811342], [7.336888, 1.5115, 1.811342], [3.433773, 0.0, 2.893442], [10.767528, 1.5115, 2.893442]]}, "structure_after_relaxing_A": {"symbols": ["O", "O", "O", "O", "O", "O", "O", "O", "O", "O", "O", "O", "Ga", "Ga", "Ga", "Ga", "Ga", "Ga", "Ga", "Ga"], "cell": [[14.667511, 0.0, 0.0], [0.0, 3.023, 0.0], [3.411629, 0.0, 4.708847]], "positions": [[3.278604, 0.0, 1.019244], [10.61236, 1.5115, 1.019244], [13.001489, 0.0, 1.038596], [5.667734, 1.5115, 1.038596], [8.178199, 0.0, 1.242697], [15.511955, 1.5115, 1.242697], [9.900941, 0.0, 3.466151], [2.567186, 1.5115, 3.466151], [5.077651, -0.0, 3.670251], [12.411407, 1.5115, 3.670251], [14.800536, 0.0, 3.689603], [7.466781, 1.5115, 3.689603], [5.018521, 0.0, 0.01266], [12.352277, 1.5115, 0.01266], [13.060619, 0.0, 4.696187], [5.726863, 1.5115, 4.696187], [14.653592, 0.0, 1.829856], [7.319836, 1.5115, 1.829856], [3.425548, 0.0, 2.878992], [10.759304, 1.5115, 2.878992]]}}], "superlattice": {"thicknesses_A": {"β-Al₀.₂₅Ga₁.₇₅O₃": 14.0, "β-Ga₂O₃": 14.1}, "atoms_held": [1, 4, 7, 10, 13, 16, 19, 22, 25, 28, 31, 34, 37, 40, 43, 46, 49, 52, 55, 58, 61, 64, 67, 70, 73, 76, 79, 82, 85, 88, 91, 94, 97, 100, 103, 106, 109, 112, 115, 118], "structure_before_relaxing_A": {"symbols": ["O", "O", "O", "O", "O", "O", "O", "O", "O", "O", "O", "O", "O", "O", "O", "O", "O", "O", "O", "O", "O", "O", "O", "O", "O", "O", "O", "O", "O", "O", "O", "O", "O", "O", "O", "O", "Al", "Al", "Al", "Ga", "Ga", "Ga", "Ga", "Ga", "Ga", "Ga", "Ga", "Ga", "Ga", "Ga", "Ga", "Ga", "Ga", "Ga", "Ga", "Ga", "Ga", "Ga", "Ga", "Ga", "O", "O", "O", "O", "O", "O", "O", "O", "O", "O", "O", "O", "O", "O", "O", "O", "O", "O", "O", "O", "O", "O", "O", "O", "O", "O", "O", "O", "O", "O", "O", "O", "O", "O", "O", "O", "Ga", "Ga", "Ga", "Ga", "Ga", "Ga", "Ga", "Ga", "Ga", "Ga", "Ga", "Ga", "Ga", "Ga", "Ga", "Ga", "Ga", "Ga", "Ga", "Ga", "Ga", "Ga", "Ga", "Ga"], "cell": [[14.667511, 0.0, 0.0], [0.0, 3.023, 0.0], [5.822471, 0.0, 28.137537]], "positions": [[3.348426, 0.0, 0.992614], [6.766791, 0.0, 5.662946], [10.185156, 0.0, 10.333278], [10.602073, 1.5115, 1.027142], [14.020438, 1.5115, 5.697474], [2.771292, 1.5115, 10.367806], [13.016081, 0.0, 1.026206], [1.766935, 0.0, 5.696538], [5.1853, 0.0, 10.36687], [5.652694, 1.5115, 0.965812], [9.071059, 1.5115, 5.636144], [12.489424, 1.5115, 10.306476], [8.155614, 0.0, 1.240711], [11.573979, 0.0, 5.911043], [14.992344, 0.0, 10.581375], [0.874496, 1.5115, 1.22541], [4.292861, 1.5115, 5.895742], [7.711226, 1.5115, 10.566074], [9.848646, 0.0, 3.478778], [13.267011, 0.0, 8.14911], [16.685376, 0.0, 12.819442], [2.58586, 1.5115, 3.43336], [6.004225, 1.5115, 8.103692], [9.42259, 1.5115, 12.774024], [5.116913, 0.0, 3.625175], [8.535278, 0.0, 8.295507], [11.953643, 0.0, 12.965839], [12.385878, 1.5115, 3.645268], [15.804243, 1.5115, 8.3156], [4.555097, 1.5115, 12.985932], [14.798627, 0.0, 3.661733], [3.549481, 0.0, 8.332065], [6.967846, 0.0, 13.002397], [7.510431, 1.5115, 3.672366], [10.928796, 1.5115, 8.342698], [14.347161, 1.5115, 13.01303], [5.010356, 0.0, 0.008411], [8.428721, 0.0, 4.678743], [11.847086, 0.0, 9.349075], [12.346613, 1.5115, 0.019455], [1.097467, 1.5115, 4.689787], [4.515832, 1.5115, 9.360119], [13.047528, 0.0, 4.664963], [16.465893, 0.0, 9.335295], [5.216747, 0.0, 14.005627], [5.772477, 1.5115, 4.653606], [9.190842, 1.5115, 9.323938], [12.609207, 1.5115, 13.99427], [14.671639, 0.0, 1.803417], [3.422493, 0.0, 6.473749], [6.840858, 0.0, 11.144081], [7.281745, 1.5115, 1.811604], [10.70011, 1.5115, 6.481936], [14.118475, 1.5115, 11.152268], [3.452459, 0.0, 2.855527], [6.870824, 0.0, 7.525859], [10.289189, 0.0, 12.196191], [10.712692, 1.5115, 2.891764], [14.131057, 1.5115, 7.562096], [2.881911, 1.5115, 12.232428], [13.533699, 0.0, 15.03024], [16.945328, 0.0, 19.739087], [5.689446, 0.0, 24.447934], [6.199944, 1.5115, 15.03024], [9.611573, 1.5115, 19.739087], [13.023202, 1.5115, 24.447934], [8.589073, 0.0, 15.049592], [12.000702, 0.0, 19.758439], [15.412331, 0.0, 24.467286], [15.922829, 1.5115, 15.049592], [4.666947, 1.5115, 19.758439], [8.078576, 1.5115, 24.467286], [3.765783, 0.0, 15.253693], [7.177412, 0.0, 19.96254], [10.589041, 0.0, 24.671387], [11.099539, 1.5115, 15.253693], [14.511168, 1.5115, 19.96254], [17.922797, 1.5115, 24.671387], [5.488525, 0.0, 17.477147], [8.900154, 0.0, 22.185994], [12.311783, 0.0, 26.894841], [12.822281, 1.5115, 17.477147], [16.23391, 1.5115, 22.185994], [19.645539, 1.5115, 26.894841], [15.332746, 0.0, 17.681247], [18.744375, 0.0, 22.390094], [7.488493, 0.0, 27.098941], [7.998991, 1.5115, 17.681247], [11.41062, 1.5115, 22.390094], [14.822249, 1.5115, 27.098941], [10.38812, 0.0, 17.700599], [13.799749, 0.0, 22.409446], [17.211378, 0.0, 27.118293], [17.721876, 1.5115, 17.700599], [6.465994, 1.5115, 22.409446], [9.877623, 1.5115, 27.118293], [15.273616, 0.0, 14.023656], [4.017734, 0.0, 18.732503], [7.429363, 0.0, 23.44135], [7.939861, 1.5115, 14.023656], [11.35149, 1.5115, 18.732503], [14.763119, 1.5115, 23.44135], [8.648203, 0.0, 18.707183], [12.059832, 0.0, 23.41603], [15.471461, 0.0, 28.124877], [15.981958, 1.5115, 18.707183], [19.393587, 1.5115, 23.41603], [8.137705, 1.5115, 28.124877], [10.241176, 0.0, 15.840852], [13.652805, 0.0, 20.549699], [17.064434, 0.0, 25.258546], [17.574931, 1.5115, 15.840852], [6.319049, 1.5115, 20.549699], [9.730678, 1.5115, 25.258546], [13.680643, 0.0, 16.889988], [17.092272, 0.0, 21.598835], [5.83639, 0.0, 26.307682], [6.346888, 1.5115, 16.889988], [9.758517, 1.5115, 21.598835], [13.170146, 1.5115, 26.307682]]}, "structure_after_relaxing_A": {"symbols": ["O", "O", "O", "O", "O", "O", "O", "O", "O", "O", "O", "O", "O", "O", "O", "O", "O", "O", "O", "O", "O", "O", "O", "O", "O", "O", "O", "O", "O", "O", "O", "O", "O", "O", "O", "O", "Al", "Al", "Al", "Ga", "Ga", "Ga", "Ga", "Ga", "Ga", "Ga", "Ga", "Ga", "Ga", "Ga", "Ga", "Ga", "Ga", "Ga", "Ga", "Ga", "Ga", "Ga", "Ga", "Ga", "O", "O", "O", "O", "O", "O", "O", "O", "O", "O", "O", "O", "O", "O", "O", "O", "O", "O", "O", "O", "O", "O", "O", "O", "O", "O", "O", "O", "O", "O", "O", "O", "O", "O", "O", "O", "Ga", "Ga", "Ga", "Ga", "Ga", "Ga", "Ga", "Ga", "Ga", "Ga", "Ga", "Ga", "Ga", "Ga", "Ga", "Ga", "Ga", "Ga", "Ga", "Ga", "Ga", "Ga", "Ga", "Ga"], "cell": [[14.667511, 0.0, 0.0], [0.0, 3.023, 0.0], [5.822471, 0.0, 28.137537]], "positions": [[3.35219, 0.0, 0.978393], [6.766791, 0.0, 5.662946], [10.182727, 0.0, 10.332291], [10.59946, 1.5115, 1.020437], [14.020438, 1.5115, 5.697474], [2.777243, 1.5115, 10.35518], [13.01334, 0.0, 1.021858], [1.766935, 0.0, 5.696538], [5.182643, 0.0, 10.36933], [5.660567, 1.5115, 0.952749], [9.071059, 1.5115, 5.636144], [12.48545, 1.5115, 10.302372], [8.157899, 0.0, 1.233697], [11.573979, 0.0, 5.911043], [14.995266, 0.0, 10.585804], [0.876773, 1.5115, 1.22219], [4.292861, 1.5115, 5.895742], [7.708427, 1.5115, 10.562636], [9.847745, 0.0, 3.476333], [13.267011, 0.0, 8.14911], [16.74096, 0.0, 12.794145], [2.586129, 1.5115, 3.428657], [6.004225, 1.5115, 8.103692], [9.414467, 1.5115, 12.771322], [5.113495, 0.0, 3.620377], [8.535278, 0.0, 8.295507], [11.930355, 0.0, 12.979867], [12.383, 1.5115, 3.644391], [15.804243, 1.5115, 8.3156], [4.587349, 1.5115, 12.986], [14.797754, 0.0, 3.658873], [3.549481, 0.0, 8.332065], [6.980208, 0.0, 13.001711], [7.508905, 1.5115, 3.669212], [10.928796, 1.5115, 8.342698], [14.299552, 1.5115, 13.004752], [5.018843, 0.0, -0.002381], [8.428721, 0.0, 4.678743], [11.844153, 0.0, 9.345868], [12.343865, 1.5115, 0.011434], [1.097467, 1.5115, 4.689787], [4.517694, 1.5115, 9.353333], [13.046788, 0.0, 4.661502], [16.465893, 0.0, 9.335295], [5.236795, 0.0, 14.010136], [5.77, 1.5115, 4.648369], [9.190842, 1.5115, 9.323938], [12.573015, 1.5115, 14.015231], [14.670972, 0.0, 1.79707], [3.422493, 0.0, 6.473749], [6.840343, 0.0, 11.145317], [7.285842, 1.5115, 1.806052], [10.70011, 1.5115, 6.481936], [14.113134, 1.5115, 11.144198], [3.44971, 0.0, 2.843593], [6.870824, 0.0, 7.525859], [10.279786, 0.0, 12.195172], [10.711327, 1.5115, 2.885422], [14.131057, 1.5115, 7.562096], [2.928099, 1.5115, 12.211586], [13.529107, 0.0, 15.043793], [16.945328, 0.0, 19.739087], [5.691983, 0.0, 24.448887], [6.202165, 1.5115, 15.037196], [9.611573, 1.5115, 19.739087], [13.016925, 1.5115, 24.460826], [8.591313, 0.0, 15.053367], [12.000702, 0.0, 19.758439], [15.415261, 0.0, 24.464292], [15.914684, 1.5115, 15.061167], [4.666947, 1.5115, 19.758439], [8.082069, 1.5115, 24.471004], [3.763028, 0.0, 15.26131], [7.177412, 0.0, 19.96254], [10.584664, 0.0, 24.665807], [11.095827, 1.5115, 15.257284], [14.511168, 1.5115, 19.96254], [17.925769, 1.5115, 24.675144], [5.490048, 0.0, 17.480226], [8.900154, 0.0, 22.185994], [12.25562, 0.0, 26.919986], [12.821785, 1.5115, 17.480943], [16.23391, 1.5115, 22.185994], [19.652717, 1.5115, 26.896994], [15.335576, 0.0, 17.685076], [18.744375, 0.0, 22.390094], [7.510102, 0.0, 27.085648], [8.002052, 1.5115, 17.681849], [11.41062, 1.5115, 22.390094], [14.789251, 1.5115, 27.099341], [10.388802, 0.0, 17.703382], [13.799749, 0.0, 22.409446], [17.197949, 0.0, 27.118823], [17.722678, 1.5115, 17.703396], [6.465994, 1.5115, 22.409446], [9.923625, 1.5115, 27.12613], [15.264457, 0.0, 14.033651], [4.017734, 0.0, 18.732503], [7.432059, 0.0, 23.444115], [7.942084, 1.5115, 14.031243], [11.35149, 1.5115, 18.732503], [14.761518, 1.5115, 23.447821], [8.64879, 0.0, 18.710601], [12.059832, 0.0, 23.41603], [15.450776, 0.0, 28.121156], [15.984183, 1.5115, 18.711585], [19.393587, 1.5115, 23.41603], [8.172274, 1.5115, 28.104329], [10.240572, 0.0, 15.847464], [13.652805, 0.0, 20.549699], [17.064608, 0.0, 25.257218], [17.569325, 1.5115, 15.845638], [6.319049, 1.5115, 20.549699], [9.735321, 1.5115, 25.265673], [13.682976, 0.0, 16.90096], [17.092272, 0.0, 21.598835], [5.844907, 0.0, 26.308537], [6.348229, 1.5115, 16.896467], [9.758517, 1.5115, 21.598835], [13.123661, 1.5115, 26.328709]]}}, "run_times": ["r²SCAN relaxation of a strained layer in the DFT code, 2 runs (20 atoms): 17 to 23 s each on 16 vCPUs (AMD EPYC).", "r²SCAN bands and permittivity of a strained layer in the DFT code, 2 runs (20 atoms): 167 to 170 s each on 16 vCPUs (AMD EPYC).", "r²SCAN, HSE06, dielectric-dependent hybrid and spin–orbit levels of a strained layer in the DFT code, 2 runs (20 atoms): 42 to 83 s each on 16 vCPUs (AMD EPYC).", "r²SCAN relaxation of the superlattice (120 atoms): 258 s on 16 vCPUs (AMD EPYC)."]}